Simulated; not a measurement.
{"formula": "TaNi12In3", "space_group": "P4/mmm", "property": "relaxed structure and formation energy", "method": {"name": "r²SCAN", "program": "dft", "known_error": "On magnetic metals in our tests, it missed measured formation enthalpies by 0.08 eV per atom and volumes by 2% on average. Its competing phases and elements may have used any of our builds. Put on one zero, their energies agreed within 0.13 meV per atom in nine of ten, but about one magnetic run in fifty ended in another state."}, "notes": ["A learned potential took the relaxation's first steps, and DFT finished it. No distortion of lower symmetry was looked for, except any that an order of spins or orbitals brings, so the crystal may be unstable against one.", "The values with spin–orbit coupling rest on a further run, with no atom moved and the spins started along c. All the others leave it out.", "The hull is built from a list of measured and predicted phases of these elements, in the same method. Most of those were relaxed by a learned potential and then loosely by DFT, which in a few left the potential's cell as it was.", "In our tests the cohesive energies of 22 transition metals missed by 0.4 eV per atom on average, and a compound carries its elements' errors in proportion.", "The states at the Fermi level are averaged over about 0.1 eV.", "A label such as Ni1 counts that element's sites, in the structure's order.", "The formation energy is relative to bcc Ta, ferromagnetic fcc Ni and tetragonal In.", "Our list of phases has no other structure of this formula, so none was compared."], "caution": "Some of these results are doubtful; see the notes after them.", "structure": {"cell": {"a": 3.677, "c": 14.726}, "sites": [["Ta", "1a", 0, 0, 0], ["Ni", "1c", 0.5, 0.5, 0], ["Ni", "1d", 0.5, 0.5, 0.5], ["Ni", "2h", 0.5, 0.5, 0.2471], ["Ni", "4i", 0, 0.5, 0.1189], ["Ni", "4i", 0, 0.5, 0.374], ["In", "1b", 0, 0, 0.5], ["In", "2g", 0, 0, 0.2481]], "relaxed_in": "r²SCAN", "before_relaxation": {"source": "a guess, made by putting other elements into a known structure and scaling its cell", "space_group": "P4/mmm", "cell": {"a": 3.668, "c": 14.829}, "sites": [["Ta", "1a", 0, 0, 0], ["Ni", "1c", 0.5, 0.5, 0], ["Ni", "1d", 0.5, 0.5, 0.5], ["Ni", "2h", 0.5, 0.5, 0.2449], ["Ni", "4i", 0, 0.5, 0.1173], ["Ni", "4i", 0, 0.5, 0.3734], ["In", "1b", 0, 0, 0.5], ["In", "2g", 0, 0, 0.2502]]}}, "values": {"formation_energy_eV_per_atom": -0.14, "energy_above_hull_meV_per_atom": 35, "cohesive_energy_eV_per_atom": 4.58, "band_gap_eV": 0.0, "states_at_fermi_level_per_eV_per_atom": 0.54, "unenhanced_sommerfeld_coefficient_mJ_per_K2_per_mol_of_atoms": 1.28, "density_g_per_cm3": 10.25, "volume_Å3_per_atom": 12.45, "magnetic_order": "ferromagnetic", "kind_of_order_is_decided_in_this_method": false, "net_moment_μB_per_formula_unit": 1.69, "formation_energy_with_spin_orbit_eV_per_atom": -0.143, "band_gap_with_spin_orbit_eV": 0.0, "states_at_fermi_level_with_spin_orbit_per_eV_per_atom": 0.54, "dimensions_of_bonding": 3, "is_polar": false, "nearest_neighbours_Å": {"Ni–Ni": 2.54, "Ta–Ni": 2.54, "Ni–In": 2.6}, "neighbours": {"Ta": "12 Ni (8 at 2.54 and 4 at 2.60 Å) [cuboctahedron]", "Ni1": "8 Ni at 2.54 Å and 4 Ta at 2.60 Å [cuboctahedron]", "Ni2, Ni3 and Ni5": "4 In at 2.60 to 2.61 Å and 8 Ni at 2.60 to 2.64 Å [cuboctahedron]", "Ni4": "2 Ta at 2.54 Å, 8 Ni (2 at 2.54, 4 at 2.60 and 2 at 2.64 Å) and 2 In at 2.65 Å [cuboctahedron]", "In1 and In2": "12 Ni at 2.60 to 2.65 Å [cuboctahedron]"}, "shortest_distances_of_other_pairs_Å": {"Ta–In": 3.65, "Ta–Ta": 3.68, "In–In": 3.68}, "lowest_mixture_of_other_formulas": [{"formula": "TaNi6In", "space_group": "P4/mmm", "share_of_atoms": 0.5, "formation_energy_eV_per_atom": -0.239, "structure_is_by_analogy": true}, {"formula": "NiIn", "space_group": "P6/mmm", "share_of_atoms": 0.25, "formation_energy_eV_per_atom": -0.222, "structure_is_from": "the Materials Project"}, {"formula": "Ni", "share_of_atoms": 0.25}], "energy_above_that_mixture_meV_per_atom": 35}, "notes_on_the_results": {"notes": ["The magnetic order is undecided, since the lowest states are too close to rank with confidence. DFT often gives a metal weak moments that the real one lacks, so this one's may not be real."]}, "run_times": {"relaxation_and_ground_state": ["The learned potential PET-OMat, first guess at the structure, which DFT may not use (16 atoms): 13 s on 4 vCPUs (AMD EPYC).", "r²SCAN single point, 7 runs (16 atoms): from 15 s (196 k-points, light settings) to 57 s (196 k-points, spin-polarised, light settings) on 4 vCPUs (Intel Xeon), summing to 4.3 min.", "r²SCAN single point, 11 runs (spin-polarised): from 16 s (16 atoms, 196 k-points, light settings) to 86 s (32 atoms, 100 k-points, light settings) on 16 vCPUs, summing to 6.8 min.", "r²SCAN relaxation (16 atoms, 196 k-points, spin-polarised, 5 steps): 24 s on 16 vCPUs (Intel Xeon).", "r²SCAN single point, 4 runs (32 atoms, spin-polarised, light settings): from 4.0 min (128 k-points) to 5.0 min (100 k-points) on 16 vCPUs (Intel Xeon), summing to 18 min.", "r²SCAN single point with band energies (16 atoms, 1,296 k-points, bands at 123 k-points, spin-polarised): 74 s on 16 vCPUs (Intel Xeon).", "r²SCAN single point with density of states (16 atoms, 98 k-points, 784-point k-mesh for the density of states, spin-polarised): 12 s on 16 vCPUs (AMD EPYC).", "r²SCAN+SOC single point with density of states (16 atoms, 98 k-points, 784-point k-mesh for the density of states): 1.9 min on 16 vCPUs (Intel Xeon).", "Together these used 8.0 vCPU-hours."]}}